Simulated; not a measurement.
{"formula": "RhSbS4", "space_group": "C2/m", "property": "one free layer's structure and bands, and the energy to peel it off the crystal", "method": {"name": "r²SCAN+rVV10, with HSE06 for the gap that is marked so", "program": "dft", "known_error": "In our tests its exfoliation energies lay within the wide scatter of measurements for three crystals and 35% under the one measurement for a fourth, the gaps of 11 monolayers were on average a fifth narrower than tunnelling spectra give on a substrate (which itself narrows them), and the ionisation energies of three dichalcogenides were within 0.15 eV of the usual values on a substrate, so that with the narrow gaps their affinities came out 0.4 to 0.6 eV too large, while wide-gap BN's ionisation energy was 1.5 eV too small. Those tests were all without HSE06."}, "notes": ["The layer's other figures leave out spin–orbit coupling.", "The shortest contact between the crystal's layers is S–S.", "The layer was relaxed with about 14 Å of vacuum between its images, keeping its symmetry, and wasn't tested for distortions or unstable vibrations. Its cell is converged to about 0.3% by its stress, with any steps made between relaxations in fixed cells.", "The space group and the ground state are the bulk crystal's, as are the sizes of the errors in the later notes, though their warnings about the method hold for the layer too.", "The remaining notes are on the crystal's structure and ground state.", "The gap in r²SCAN+rVV10 is typically 20 to 30% too narrow, by our tests."], "caution": "Some of these results are doubtful; see the notes after them.", "values": {"exfoliation_energy_meV_per_Å2": 18.9, "exfoliation_energy_meV_per_atom": 69, "layer_band_gap_eV": 1.51, "layer_gap_is_direct": false, "layer_least_direct_gap_eV": 1.71, "layer_valence_top_at": "Γ", "layer_conduction_bottom_at": "S", "layer_band_gap_hse06_eV": 2.03, "layer_band_gap_with_spin_orbit_eV": 1.52, "layer_ionisation_energy_eV": 6.47, "layer_electron_affinity_eV": 4.96, "layer_magnetic_order": "none", "layer_thickness_between_outermost_nuclei_Å": 2.81, "layer_strain_when_freed_percent": -0.2, "layer_spacing_in_the_crystal_Å": 5.67, "shortest_contact_between_layers_Å": 3.6}, "structure": {"free_layer": {"layer_group_in_its_standard_setting": "p2/m11", "cell": {"a": 3.566, "b": 6.137, "gamma": 90.0}, "columns": ["element", "x", "y", "height_Å"], "atoms": [["Rh", 0.0, 0.0, 0.0], ["Sb", 0.5, 0.5, 0.0], ["S", 0.0, 0.688, -1.406], ["S", 0.5, 0.1529, -1.279], ["S", 0.5, 0.8471, 1.279], ["S", 0.0, 0.312, 1.406]], "relaxed_in": "r²SCAN+rVV10"}, "bulk_crystal": {"cell": {"a": 11.545, "b": 3.573, "c": 6.148, "beta": 100.78}, "sites": [["Rh", "2a", 0, 0, 0], ["Sb", "2d", 0, 0.5, 0.5], ["S", "4i", 0.1236, 0, 0.3546], ["S", "4i", 0.3873, 0, 0.1127]], "relaxed_in": "r²SCAN+rVV10", "starting_structure": "a calculated one from the Alexandria database"}}, "ground_state": {"method": "r²SCAN+rVV10", "program": "dft", "energy_above_hull_meV_per_atom": 0, "magnetic_order": "none"}, "notes_on_the_results": {"notes": ["Where the edges lie is less sure than the gap, since other valleys may come close.", "In HSE06, by the DFT code, at the same positions and without spin–orbit coupling, the layer's gap is 2.03 eV, indirect by 0.27 eV. The crystal's gap in HSE06 is 1.70 eV.", "In the DFT code's r²SCAN+rVV10, the layer's gap is 1.52 eV with spin–orbit coupling and 1.51 eV without."]}, "run_times": {"this_property": ["r²SCAN+rVV10 single point, 11 runs (6 atoms): from 8 s (140 k-points) to 12 s (28 k-points, cell with vacuum) on 4 vCPUs (AMD EPYC), summing to 1.7 min.", "r²SCAN+rVV10 relaxation in a fixed cell, 4 runs (6 atoms, 28 k-points, cell with vacuum, 4 steps): 11 to 14 s each on 4 vCPUs (AMD EPYC), summing to 50 s.", "r²SCAN+rVV10 single point with band energies, 2 runs (6 atoms, bands at 67 k-points, cell with vacuum): 7 s (24 k-points) and 10 s (28 k-points) on 16 vCPUs (AMD EPYC).", "r²SCAN+rVV10 single point with band energies, 2 runs (6 atoms, bands at 24 k-points, cell with vacuum): 12 s (28 k-points) and 12 s (24 k-points) on 4 vCPUs (AMD EPYC).", "HSE06 single point with band energies, 2 runs (6 atoms): 17 s (128 k-points, bands at 3 k-points) and 18 s (30 k-points, bands at 4 k-points) on 16 vCPUs (AMD EPYC).", "r²SCAN+rVV10+SOC single point with band energies (6 atoms, 18 k-points, bands at 14 k-points): 13 s on 16 vCPUs (AMD EPYC).", "Together these used 29 vCPU-minutes."]}}